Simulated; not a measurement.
{"formula": "NbV2Fe3", "space_group": "P4/mmm", "property": "magnetic moments under pressure", "method": {"name": "r²SCAN, from cells of slightly less and more volume with the shape and atoms relaxed, at 0 K", "program": "dft", "known_error": "In our tests of r²SCAN on three strongly magnetic metals, the net moment's fall with pressure was within 12% of the measured one in two of them, but three times too small in YFe₂, and in 29 crystals whose d ln m/d ln V was 1 or more, another meta-GGA found no magnetic order in half, and typically differed by a factor of two in the rest."}, "notes": ["r²SCAN can give V, Cr or Mn moments that are too large, or that the real metal lacks, and may then make it far too soft. In one test, on ten metals in which a third or more of the atoms were of those elements and had at least 1 μB, three bulk moduli were 24 to 43% below the measured ones, and the rest within 18%.", "The remaining notes are on the crystal's structure and ground state.", "r²SCAN puts the magnetic metals Cr, Fe and Co too low in energy beside many of their compounds, so one that has been made can seem unstable, most of all where that element is among its competing phases.", "r²SCAN can give a metal moments that are too large, or that the real one lacks, and can choose the wrong order."], "values": {"log_moment_slope_with_log_volume": 2.57, "hydrostatic_bulk_modulus_GPa": 131}, "structure": {"cell": {"a": 2.958, "c": 9.118}, "sites": [["Nb", "1a", 0, 0, 0], ["V", "2g", 0, 0, 0.3393], ["Fe", "1d", 0.5, 0.5, 0.5], ["Fe", "2h", 0.5, 0.5, 0.1882]], "relaxed_in": "r²SCAN", "starting_structure": "a calculated one from the Alexandria database"}, "ground_state": {"method": "r²SCAN", "program": "dft", "energy_above_hull_meV_per_atom": 88, "magnetic_order": "ferrimagnetic"}, "notes_on_the_results": {"notes": ["With 2% less and more volume (steps of 0.02 in ln V), and the shape and atoms relaxed, in the same magnetic order, the pressure changes by +2.72 and −2.54 GPa, which is a bulk modulus of 131 GPa. Each 1% of volume changes a by 0.34% and c by 0.31%.", "The integral of the spin density's size, which is 1.81 μB per atom, changes by −5.31% when squeezed and by +4.95% when stretched, so d ln m/d ln V is 2.57. The net moment changes by −0.087 and +0.073 μB per formula unit."]}, "run_times": {"this_property": ["r²SCAN relaxation in a fixed cell, 7 runs (6 atoms, 1,152 k-points, spin-polarised): from 10 s (1 step) to 21 s (4 steps) on 16 vCPUs (AMD EPYC), summing to 97 s."]}}